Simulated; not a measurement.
{"formula": "BaAg2SnSeS3", "space_group": "P1", "property": "point defect", "of": {"defect": "interstitial H"}, "method": {"name": "r²SCAN+rVV10 supercell at one k-point, searched from several starting structures in PBEsol, corrected for its size, and set against HSE06's band edges", "program": "VASP 6.6.1, with our DFT code for the band edges and the permittivity, and pydefect 0.10.1 for the correction", "known_error": "Hydrogen's levels were 0.07 eV from measured ones on average in eight semiconductors; formation energies were 0.5 eV off for Schottky and Frenkel pairs, nearly all in halides, and a like calculation of neutral oxygen vacancies was 0.8 eV off."}, "notes": ["Charges from +1 to −1 were calculated, in a supercell of 48 atoms whose images lie 10.9 Å apart. There, at one mean-value k-point, away from Γ, VASP relaxed 13 defect structures with PBEsol, and then, with r²SCAN+rVV10, the best at each charge that the defect held. A relaxation stops, often at its first step in the second functional, once it is predicted to gain under 4 meV more in the first or 8 meV in the second, and that gain is counted. One that runs out of steps may have up to 50 meV left. The size correction (after Kumagai and Oba) uses a static permittivity of 10.1 to 14.6 by axis.", "H₂ is taken as no richer than at 1000 K and 1 bar, and all else is at 0 K. Steam and hydrogen's other gaseous compounds are counted only as solids at 0 K, so in a crystal that hydrogen reduces easily the true formation energy is higher.", "Only its likeliest places were calculated, so a lower one may have been missed. Only the nearest neighbours are listed, so longer bonds may be left out.", "The remaining notes are on the crystal's structure and ground state.", "r²SCAN+rVV10 puts Cu's and Ag's filled d levels too high, so such a compound's gap is typically 0.6 to 1.1 eV too narrow, and can close."], "values": {"host_band_gap_eV": 1.21, "stable_charges": [1, -1], "transition_levels": [{"charges": "+1/-1", "above_valence_band_eV": 0.36, "below_conduction_band_eV": 0.85}], "formation_energy_with_fermi_level_at_valence_band_top_eV": {"+1": 1.39, "0": 2.01, "-1": 2.12}, "formation_energy_with_fermi_level_in_mid_gap_eV": 1.51, "growth_for_these_energies": {"favours_the_defect": "most", "chemical_potentials_from_elements_at_0_K_eV": {"H": -0.71}, "in_equilibrium_with": ["H₂ gas at 1000 K and 1 bar"]}, "capture_of_a_carrier": {"charge_before": 0, "captures": "hole", "zero_phonon_line_eV": 0.62, "relaxation_energy_eV": 1.17, "mean_phonon_energy_meV": null, "huang_rhys_factor": null, "classical_barrier_to_nonradiative_capture_eV": null, "emission_peak_if_radiative_eV": null, "emission_width_at_300_K_eV": null}}, "structure": {"cell": {"a": 6.4, "b": 6.44, "c": 6.487, "alpha": 115.2, "beta": 111.86, "gamma": 101.19}, "sites": [["Ag", "1a", 0, 0, 0], ["Ag", "1a", 0.3861, 0.356, 1.0005], ["Ba", "1a", 0.7019, 0.1931, 0.512], ["Sn", "1a", 0.1956, 0.6853, 0.4907], ["Se", "1a", 0.2312, 0.7214, 0.9069], ["S", "1a", 0.1741, 0.0612, 0.5101], ["S", "1a", 0.5612, 0.6531, 0.4849], ["S", "1a", 0.8306, 0.3162, 0.105]], "relaxed_in": "r²SCAN+rVV10", "starting_structure": "a calculated one from the Open Quantum Materials Database"}, "ground_state": {"method": "r²SCAN+rVV10", "program": "our DFT code", "energy_above_hull_meV_per_atom": 4, "magnetic_order": "none"}, "notes_on_the_results": {"notes": ["Aligned by the mean electrostatic potential, HSE06's valence-band top lies 0.37 eV below r²SCAN+rVV10's, and its conduction-band bottom 0.21 eV above r²SCAN+rVV10's, whose gap is 0.62 eV with the supercell's settings. These values leave out spin–orbit coupling, which hardly changes the ground state's gap. Unless it is said below, a deep level stays put while those edges move, so its depth changes by that edge's shift.", "The level (+1/−1) takes more than one electron at once (negative U), and there the charge 0 lies 0.26 eV higher.", "At a charge of +1, it has 1 S at 1.37 Å. At a charge of −1, it has 2 Ag at 1.81 to 1.84 Å, and 2 Ag atoms have moved 0.8 Å towards it.", "At a charge of 0 the defect can capture a hole from the valence-band top, which frees 0.62 eV. The atoms then rearrange, by 15.2 amu^½ Å in mass-weighted distance, and give 1.17 eV to phonons, which is more than that, so it gives off no light. Of that relaxation, 0.07 eV is the correction for the cell's size, mostly for the ions' polarisation beyond it. The motion and its forces are only those within the cell. An atom moves by 1.5 Å or more, so that distance is too long if a like site lies nearer. By the forces that set off that motion, the phonons' mean energy is 8 meV, and so the Huang–Rhys factor is 154. The two states' parabolas cross 0.06 eV up, which is the classical barrier to capture without light. Any error in HSE06's gap passes into these energies. This capture is at the level (+1/0), 0.62 eV above the valence-band top and 0.59 eV below the conduction-band bottom. That isn't among the levels above, since the state at a charge of 0 misses being stable by 0.26 eV where it comes nearest. In that state, with one unpaired electron and 48% of the atoms' spin on two Ag and one H, it has 2 Ag at 1.78 Å, and 2 Ag atoms have moved 0.8 to 0.9 Å towards it. One pair of parabolas doesn't describe so long a move, so the phonons' energy, the Huang–Rhys factor and the barrier can't be trusted. In our tests in GaN, this method's emission peaks were 0.15 to 0.9 eV too low."]}, "run_times": {"this_property": ["Our DFT code, r²SCAN single point (8 atoms, 4×4×4 k-mesh): 13 s on 4 vCPUs (AMD EPYC).", "Our DFT code, r²SCAN single point (8 atoms, 6×6×6 k-mesh): 13 s on 16 vCPUs (AMD EPYC).", "Our DFT code, r²SCAN single point with band energies (8 atoms, 5×5×5 k-mesh, bands at 373 k-points): 24 s on 16 vCPUs (AMD EPYC).", "Our DFT code, r²SCAN single point with band energies, 2 runs (8 atoms, 5×5×5 k-mesh): 21 s (bands at 15 k-points) and 25 s (bands at 30 k-points) on 4 vCPUs (AMD EPYC).", "Our DFT code, HSE06 single point with band energies (8 atoms, 100 k-points, bands at 2 k-points): 5.1 min on 16 vCPUs (AMD EPYC).", "Our DFT code, r²SCAN single point with band energies (8 atoms, 5×5×5 k-mesh, bands at 4 k-points): 26 s on 4 vCPUs (AMD EPYC).", "Our DFT code, r²SCAN DFPT Γ-point phonons, permittivity and Born charges with their ground state (8 atoms, 5×5×5 k-mesh, further k-points of its own for the field's response): 73 s on 16 vCPUs (AMD EPYC).", "pydefect, finite-size charge corrections, 15 runs: 2 s each on 4 vCPUs (AMD EPYC), summing to 30 s.", "Its runs, timed or not, include those on the perfect crystal, and any on an element, but not those behind its hull of competing phases."]}}